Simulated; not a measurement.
{"formula": "LaCuAsF", "space_group": "P4/nmm", "property": "electric field gradients and quadrupole couplings", "method": {"name": "r²SCAN", "program": "dft", "known_error": "In our tests on 74 crystals, 83 quadrupole couplings of various elements lay typically 10% from the measured ones, and within 25% four times in five, though small ones can be far off."}, "notes": ["The gradients are for atoms at rest. Vzz is the tensor's principal value of largest size. A coupling is the size of eQVzz/h, for the isotope's tabulated quadrupole moment Q (Stone, IAEA, INDC(NDS)-0833, 2021).", "The remaining notes are on the crystal's structure and ground state.", "r²SCAN puts Cu's and Ag's filled d levels too high, so such a compound's gap is typically 0.6 to 1.1 eV too narrow, and can close."], "caution": "Some of these results are doubtful; see the notes after them.", "structure": {"origin_choice": 2, "cell": {"a": 4.024, "c": 8.615}, "sites": [["La", "2c", 0.25, 0.25, 0.3124], ["Cu", "2a", 0.75, 0.25, 0], ["As", "2c", 0.25, 0.25, 0.829], ["F", "2b", 0.75, 0.25, 0.5]], "relaxed_in": "r²SCAN", "starting_structure": "a calculated one from the Alexandria database"}, "values": {"sites": {"La": {"Vzz_1e21_V_per_m2": 3.66, "asymmetry": 0.0, "isotope": "139La", "quadrupole_coupling_size_MHz": 18.2, "highest_NQR_line_MHz": 3.91}, "Cu": {"Vzz_1e21_V_per_m2": 0.26, "asymmetry": 0.0, "Vzz_axis": "along c", "isotope": "63Cu", "quadrupole_coupling_size_MHz": 1.39, "highest_NQR_line_MHz": 0.693}, "As": {"Vzz_1e21_V_per_m2": 2.39, "asymmetry": 0.0, "isotope": "75As", "quadrupole_coupling_size_MHz": 18.0, "highest_NQR_line_MHz": 8.98}, "F": {"Vzz_1e21_V_per_m2": 1.14, "asymmetry": 0.0}}}, "ground_state": {"method": "r²SCAN", "program": "dft", "energy_above_hull_meV_per_atom": 0, "magnetic_order": "none"}, "notes_on_the_results": {"notes": ["By Löwdin's projections, Cu's d orbitals hold 9.76 electrons, and dxy + dx²−y² − (dxz + dyz)/2 − dz² is +0.03, with z along the axis of Vzz. These counts move charge from anions to cations, so they compare only between sites with like neighbours, and to about 0.03 electron. A positive imbalance makes Vzz more positive, but uneven p orbitals, which aren't counted, often outweigh it.", "At La, As and F, a coarser mesh of k-points may change the gradient by up to a quarter, or by 0.04 × 10²¹ V/m² where it is small."]}, "run_times": {"this_property": ["r²SCAN single point with electric field gradients (8 atoms, 2,800 k-points): 15 s on 16 vCPUs (AMD EPYC).", "r²SCAN single point with electric field gradients (8 atoms, 1,280 k-points): 27 s on 4 vCPUs (AMD EPYC).", "r²SCAN single point (8 atoms, 576 k-points): 22 s on 4 vCPUs (AMD EPYC).", "Together these used 7.3 vCPU-minutes."]}}